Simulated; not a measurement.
{"formula": "KBaGaF6", "space_group": "P312", "property": "band gap", "method": {"name": "HSE06, without phonons or spin–orbit coupling, but for the values that name the coupling", "program": "dft"}, "structure": {"cell": {"a": 5.949, "c": 5.185}, "sites": [["K", "1a", 0, 0, 0], ["Ba", "1d", "1/3", "2/3", 0.5], ["Ga", "1e", "2/3", "1/3", 0], ["F", "6l", 0.413, 0.0631, 0.7887]], "relaxed_in": "r²SCAN", "starting_structure": "a calculated one from the Alexandria database"}, "values": {"band_gap_eV": 8.17, "gap_type": "direct", "valence_top_at": "Γ", "conduction_bottom_at": "Γ", "least_direct_gap_eV": 8.17, "band_gap_with_spin_orbit_eV": 8.17}, "ground_state": {"method": "r²SCAN", "program": "dft", "energy_above_hull_meV_per_atom": 72, "band_gap_eV": 6.79, "magnetic_order": "none"}, "notes_on_the_results": {"notes": ["Spin–orbit coupling doesn't change the gap in r²SCAN on this structure, and so is taken not to change HSE06's."], "on_the_method": {"known_error": "In our tests on 19 halides to which it gave over 6 eV, HSE06 was 2 eV narrower than the measured gap on average."}}, "run_times": {"this_property": ["HSE06 single point (9 atoms, 4×4×4 k-mesh): 9 s on 16 vCPUs (Intel Xeon).", "r²SCAN+SOC single point with band energies (9 atoms, 80 k-points, with a search for the band edges over many further k-points): 18 s on 16 vCPUs (Intel Xeon).", "Together these used 7.2 vCPU-minutes.", "Of these, the runs added for a study of the band edges with spin–orbit coupling (methods run: r²SCAN+SOC) used 4.8 vCPU-minutes.", "A calculation may also rest on runs that weren't added for it."]}}